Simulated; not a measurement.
{"material": "amorphous Al₀.₅Sn₀.₅O₁.₀₇N₀.₄₆ on GaN", "family": "amorphous insulators on GaN and silicon carbide", "design": {"channel": "GaN", "host": "Al", "guest": "Sn", "share": 0.5, "nitrogen": 0.3}, "what": "one cell of amorphous Al₀.₅Sn₀.₅O₁.₀₇N₀.₄₆", "formula": "Al24Sn24N22O51", "method": "Quenched from the melt with the learned potential PET-MAD, which also gave the vibrations, and relaxed with its cell in r²SCAN (our DFT code). The gap with vibrations is from one snapshot, so its difference from the gap at rest is noisy. A gap is at Γ. It passes over one filled level for every 20 anions, and up to as many empty ones that are spread over fewer than ten atoms. The optical permittivity is from r²SCAN in VASP.", "check_against_measurements": {"summary": "Barriers for holes were compared with 18 photoemission values from three groups, mostly of simple oxides on GaN. A change of insulator within one group's values was 0.63 eV off, against 1.03 eV for predicting no change, but among the metal oxides alone it was hardly better than predicting no change. Barriers for electrons failed the same check (1.6 eV off, no better than no change), and oxynitrides, the interface's own dipole and the other properties are unchecked.", "properties": {"barrier for holes": {"bar": "missed, with an error in a change of 0.63 eV, where 0.5 was allowed and predicting no change gives 1.03", "least_change_taken_as_resolved": "0.65 eV"}}, "failed": {"barrier for electrons": "an error in a change of 1.63 eV, against a bar of 0.50 and 1.60 for predicting no change"}}, "caveats": ["By our own rule, a cell is partly crystallised if its cations' strongest Bragg peak is over half a perfect crystal's. Glassy ones have 0.15 to 0.4 of it, and some lie between.", "The hybrid's gaps of these glasses can miss those of real films by about 2 eV either way. Silica's is 9.9 eV against a measured 8.9 (Afanas'ev and Stesmans, 2000), and MgO's barriers on GaN are 2.3 eV for holes and 0.1 for electrons, against a measured 1.2 and 2.8 (Supardan and colleagues, 2019)."], "caution": "Some of these results are doubtful; see the notes after them.", "quench_ps": 14.4, "partly_crystallised": false, "density_g_cm3": 4.946, "optical_permittivity_zz": 11.448, "gap_ev": {"r2scan": 2.379, "hse06": 3.193, "dielectric_dependent_pbe0": 2.661, "dielectric_dependent_pbe0_with_vibrations": 2.625}, "cations": {"Al": {"anions_around": 4.417, "median_bond_angstrom": 1.81}, "Sn": {"anions_around": 5.083, "median_bond_angstrom": 2.105}}, "largest_force_left_ev_angstrom": 0.05, "structure_from_learned_potential": {"lattice_angstrom": [[11.576, 0.0, 0.0], [0.0, 11.576, 0.0], [0.0, 0.0, 11.576]], "sites_fractional": [["Al", 0.5406, 0.5476, 0.5224], ["Al", 0.5036, 0.4484, 0.322], ["N", 0.4466, 0.9702, 0.882], ["Al", 0.2874, 0.9555, 0.83], ["N", 0.5582, 0.9384, 0.1078], ["N", 0.9578, 0.2732, 0.1799], ["N", 0.0346, 0.0002, 0.5663], ["Sn", 0.1194, 0.4706, 0.0703], ["Sn", 0.2184, 0.9848, 0.1164], ["O", 0.4267, 0.5462, 0.4177], ["Sn", 0.9693, 0.34, 0.5711], ["N", 0.9697, 0.7818, 0.3943], ["Al", 0.586, 0.3664, 0.0853], ["N", 0.4013, 0.113, 0.6287], ["N", 0.7746, 0.9288, 0.5077], ["O", 0.517, 0.3071, 0.3853], ["Al", 0.0818, 0.2901, 0.278], ["Sn", 0.4703, 0.8611, 0.2483], ["O", 0.356, 0.4162, 0.2639], ["Sn", 0.7983, 0.737, 0.3053], ["O", 0.571, 0.4807, 0.1879], ["O", 0.311, 0.9311, 0.4638], ["O", 0.0613, 0.0492, 0.0715], ["O", 0.521, 0.6871, 0.5834], ["Sn", 0.3215, 0.4651, 0.6626], ["Sn", 0.4832, 0.0948, 0.0224], ["N", 0.9514, 0.5065, 0.523], ["O", 0.6974, 0.529, 0.6132], ["Al", 0.8279, 0.2053, 0.2792], ["O", 0.8077, 0.1209, 0.1506], ["O", 0.6265, 0.5024, 0.4054], ["Al", 0.7608, 0.8679, 0.7992], ["Al", 0.0416, 0.1045, 0.4415], ["O", 0.1265, 0.8315, 0.1874], ["O", 0.2253, 0.8748, 0.9641], ["Al", 0.2612, 0.0577, 0.3547], ["O", 0.3073, 0.1239, 0.0428], ["N", 0.3424, 0.9883, 0.2352], ["Sn", 0.7752, 0.1389, 0.8557], ["Sn", 0.6622, 0.3602, 0.6653], ["O", 0.101, 0.0108, 0.3265], ["O", 0.1382, 0.6713, 0.8277], ["O", 0.4524, 0.731, 0.8395], ["Al", 0.549, 0.7034, 0.7295], ["N", 0.8711, 0.0321, 0.9557], ["Al", 0.6061, 0.6242, 0.1502], ["O", 0.1177, 0.4316, 0.2382], ["Sn", 0.2016, 0.9708, 0.5871], ["O", 0.7885, 0.3302, 0.5482], ["O", 0.774, 0.424, 0.801], ["N", 0.2584, 0.3286, 0.7487], ["N", 0.8797, 0.5714, 0.2977], ["O", 0.1443, 0.0391, 0.8349], ["Sn", 0.7442, 0.9701, 0.0832], ["N", 0.9913, 0.2306, 0.6995], ["Al", 0.1927, 0.7124, 0.6905], ["O", 0.7533, 0.6129, 0.1081], ["O", 0.6985, 0.0014, 0.7701], ["O", 0.522, 0.6616, 0.0306], ["Al", 0.7471, 0.5713, 0.7518], ["Al", 0.8405, 0.395, 0.9365], ["Al", 0.5447, 0.1792, 0.3068], ["Sn", 0.8512, 0.686, 0.9911], ["O", 0.4343, 0.1143, 0.4018], ["Sn", 0.8628, 0.4368, 0.1768], ["Al", 0.4486, 0.9891, 0.5015], ["O", 0.8676, 0.6366, 0.8162], ["O", 0.6179, 0.737, 0.2496], ["O", 0.688, 0.7667, 0.709], ["O", 0.4633, 0.204, 0.878], ["N", 0.9981, 0.7821, 0.9534], ["O", 0.0343, 0.2651, 0.423], ["O", 0.3697, 0.5138, 0.8287], ["N", 0.245, 0.3593, 0.0252], ["O", 0.3685, 0.7347, 0.2025], ["N", 0.9442, 0.5008, 0.0185], ["O", 0.2489, 0.8519, 0.7159], ["N", 0.1925, 0.6234, 0.3476], ["O", 0.9056, 0.861, 0.7497], ["Sn", 0.6417, 0.8194, 0.5324], ["Sn", 0.1561, 0.1913, 0.728], ["N", 0.5054, 0.2321, 0.151], ["Sn", 0.9327, 0.8617, 0.5565], ["Sn", 0.5375, 0.8277, 0.9622], ["Sn", 0.531, 0.0657, 0.7504], ["O", 0.6552, 0.1038, 0.9779], ["O", 0.2053, 0.1298, 0.4838], ["Sn", 0.0313, 0.6121, 0.402], ["Sn", 0.3976, 0.2623, 0.5129], ["O", 0.2738, 0.3912, 0.4963], ["O", 0.6594, 0.2069, 0.7404], ["O", 0.1836, 0.6355, 0.078], ["O", 0.7359, 0.3804, 0.0518], ["O", 0.7794, 0.3504, 0.3088], ["O", 0.5291, 0.9318, 0.6217], ["O", 0.5378, 0.8994, 0.4049], ["O", 0.2119, 0.2013, 0.266], ["O", 0.8901, 0.2524, 0.9361], ["Al", 0.0154, 0.8897, 0.2807], ["Al", 0.1514, 0.7353, 0.9674], ["O", 0.6797, 0.1157, 0.3288], ["N", 0.7256, 0.8215, 0.9516], ["Sn", 0.3242, 0.2768, 0.1597], ["N", 0.2999, 0.0772, 0.697], ["Al", 0.9885, 0.729, 0.7857], ["O", 0.505, 0.4249, 0.9705], ["Al", 0.932, 0.1593, 0.0653], ["Al", 0.7801, 0.0047, 0.3706], ["Sn", 0.7896, 0.4869, 0.442], ["Al", 0.2222, 0.7087, 0.2188], ["N", 0.4928, 0.4045, 0.6099], ["N", 0.8367, 0.9008, 0.2359], ["O", 0.0465, 0.7369, 0.64], ["O", 0.266, 0.6131, 0.6115], ["O", 0.742, 0.6911, 0.4625], ["Al", 0.2867, 0.5, 0.3769], ["Sn", 0.36, 0.3435, 0.8925], ["O", 0.8951, 0.105, 0.3785], ["Sn", 0.0186, 0.957, 0.9219], ["Al", 0.4883, 0.5711, 0.9085], ["O", 0.6079, 0.5842, 0.8109]]}, "structure_after_r2scan": {"lattice_angstrom": [[11.239, -0.037, -0.228], [-0.037, 11.65, 0.207], [-0.228, 0.207, 11.858]], "sites_fractional": [["Al", 0.5141, 0.5524, 0.5131], ["Al", 0.5073, 0.4443, 0.325], ["N", 0.4514, 0.9769, 0.8715], ["Al", 0.2901, 0.9544, 0.8289], ["N", 0.5573, 0.9388, 0.0974], ["N", 0.9564, 0.2742, 0.1871], ["N", 0.0383, 0.0016, 0.5645], ["Sn", 0.1135, 0.4692, 0.0868], ["Sn", 0.2275, 0.9766, 0.1112], ["O", 0.4141, 0.5407, 0.3991], ["Sn", 0.9599, 0.328, 0.5715], ["N", 0.9807, 0.7754, 0.3935], ["Al", 0.5791, 0.3746, 0.095], ["N", 0.4001, 0.1222, 0.6368], ["N", 0.7835, 0.9226, 0.5001], ["O", 0.515, 0.3025, 0.392], ["Al", 0.0829, 0.284, 0.2879], ["Sn", 0.4783, 0.8642, 0.2416], ["O", 0.3606, 0.4047, 0.2547], ["Sn", 0.7988, 0.7304, 0.2967], ["O", 0.5743, 0.4871, 0.1957], ["O", 0.3114, 0.9287, 0.4663], ["O", 0.0662, 0.0455, 0.074], ["O", 0.5216, 0.686, 0.5811], ["Sn", 0.3068, 0.4577, 0.6547], ["Sn", 0.49, 0.1062, 0.0107], ["N", 0.9681, 0.5013, 0.5348], ["O", 0.7128, 0.5365, 0.6299], ["Al", 0.8181, 0.1941, 0.2663], ["O", 0.8102, 0.1174, 0.14], ["O", 0.6227, 0.5032, 0.4219], ["Al", 0.7663, 0.8746, 0.796], ["Al", 0.0389, 0.0983, 0.436], ["O", 0.1284, 0.8307, 0.1873], ["O", 0.2431, 0.8689, 0.9677], ["Al", 0.2619, 0.052, 0.3503], ["O", 0.3103, 0.1194, 0.0416], ["N", 0.3449, 0.9848, 0.2396], ["Sn", 0.8186, 0.1545, 0.8182], ["Sn", 0.6506, 0.3689, 0.6637], ["O", 0.1014, 0.0049, 0.3315], ["O", 0.1441, 0.6796, 0.8336], ["O", 0.4545, 0.732, 0.8304], ["Al", 0.553, 0.6996, 0.7268], ["N", 0.8766, 0.0465, 0.9495], ["Al", 0.5969, 0.6309, 0.1528], ["O", 0.1323, 0.4242, 0.2566], ["Sn", 0.2115, 0.9775, 0.5873], ["O", 0.778, 0.342, 0.5471], ["O", 0.7764, 0.4174, 0.8144], ["N", 0.2241, 0.3407, 0.7565], ["N", 0.8736, 0.5598, 0.3139], ["O", 0.1457, 0.0311, 0.8415], ["Sn", 0.7445, 0.9775, 0.0632], ["N", 0.964, 0.2124, 0.7082], ["Al", 0.1939, 0.7128, 0.6959], ["O", 0.7545, 0.6397, 0.1275], ["O", 0.7189, 0.0116, 0.7549], ["O", 0.5218, 0.6662, 0.0248], ["Al", 0.7547, 0.5608, 0.7695], ["Al", 0.839, 0.3945, 0.9523], ["Al", 0.5493, 0.1841, 0.3075], ["Sn", 0.8524, 0.6866, 0.9978], ["O", 0.4388, 0.1093, 0.4001], ["Sn", 0.8491, 0.4309, 0.193], ["Al", 0.4572, 0.9817, 0.4882], ["O", 0.8705, 0.6408, 0.8265], ["O", 0.6124, 0.735, 0.2557], ["O", 0.6886, 0.7763, 0.7074], ["O", 0.4503, 0.2248, 0.8826], ["N", 0.0052, 0.7794, 0.9643], ["O", 0.0312, 0.2566, 0.4291], ["O", 0.3675, 0.5153, 0.8182], ["N", 0.2268, 0.3538, 0.0278], ["O", 0.3725, 0.7397, 0.1928], ["N", 0.935, 0.5061, 0.0389], ["O", 0.2515, 0.8542, 0.7151], ["N", 0.1943, 0.6201, 0.339], ["O", 0.9197, 0.8725, 0.7707], ["Sn", 0.6474, 0.8177, 0.5342], ["Sn", 0.1439, 0.1857, 0.7434], ["N", 0.5074, 0.2335, 0.1519], ["Sn", 0.9454, 0.8554, 0.5444], ["Sn", 0.5366, 0.832, 0.9542], ["Sn", 0.5458, 0.0672, 0.7461], ["O", 0.6557, 0.1015, 0.9528], ["O", 0.2181, 0.1312, 0.4739], ["Sn", 0.0399, 0.6062, 0.4083], ["Sn", 0.3789, 0.2507, 0.5023], ["O", 0.2606, 0.3872, 0.4852], ["O", 0.6609, 0.2148, 0.737], ["O", 0.1887, 0.631, 0.0832], ["O", 0.7284, 0.3903, 0.0548], ["O", 0.7437, 0.3244, 0.2835], ["O", 0.5396, 0.9416, 0.6114], ["O", 0.541, 0.8901, 0.4021], ["O", 0.2128, 0.1952, 0.2657], ["O", 0.9066, 0.2625, 0.9453], ["Al", 0.0186, 0.8851, 0.2779], ["Al", 0.1623, 0.7329, 0.9721], ["O", 0.6757, 0.0989, 0.3149], ["N", 0.7277, 0.8271, 0.9446], ["Sn", 0.3228, 0.2678, 0.1544], ["N", 0.2965, 0.0849, 0.6988], ["Al", 0.9913, 0.735, 0.7962], ["O", 0.4883, 0.4382, 0.9854], ["Al", 0.9384, 0.1628, 0.0647], ["Al", 0.7812, 0.9918, 0.3588], ["Sn", 0.7903, 0.516, 0.4729], ["Al", 0.2253, 0.7085, 0.2173], ["N", 0.4804, 0.4164, 0.606], ["N", 0.8405, 0.8958, 0.2328], ["O", 0.0374, 0.7379, 0.6496], ["O", 0.2524, 0.6121, 0.6133], ["O", 0.7509, 0.6936, 0.4619], ["Al", 0.2721, 0.4817, 0.3519], ["Sn", 0.3423, 0.357, 0.8967], ["O", 0.8933, 0.098, 0.3681], ["Sn", 0.0145, 0.9519, 0.926], ["Al", 0.4848, 0.5757, 0.9064], ["O", 0.6116, 0.5846, 0.817]]}, "notes_on_the_results": {"known_limit": "Against 12 measured cases on GaN and SiC, ten of this method's conduction edges were within about 0.8 eV, as often high as low. MgO's was about 3 eV too low, and that of an oxide of Al and Ti 1.5 eV too high. So a change in the barrier for electrons between insulators was no better than predicting none. "}, "run_times": ["r²SCAN and HSE06 on the channel's crystal in our DFT code (4 atoms): 11 s on 16 vCPUs (Intel Xeon).", "melt, quench and vibrations of the glass with PET-MAD, 6 runs (121 atoms): 2,800 to 3,407 s each on 4 vCPUs (AMD EPYC).", "r²SCAN relaxation of the glass in our DFT code, 6 runs (121 atoms): 227 to 427 s each on 16 vCPUs (AMD EPYC).", "levels of the glass in our DFT code, once with HSE06 and twice with dielectric-dependent PBE0, 6 runs (121 atoms): 263 to 874 s each on 16 vCPUs (AMD EPYC, Intel Xeon).", "melt and quench of the insulator on the channel with PET-MAD, 10 runs (302 atoms): 871 to 1,861 s each on 16 vCPUs (AMD EPYC, Intel Xeon).", "r²SCAN relaxation of the stack in our DFT code, 10 runs (392 atoms): 388 to 1,066 s each on 16 vCPUs (AMD EPYC, Intel Xeon)."]}